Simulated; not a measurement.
{"formula": "KCuNiSe3", "space_group": "P2_1/m", "property": "magnetic ground state among collinear orders", "method": {"name": "r²SCAN", "program": "dft", "known_error": "On metals of V to Ni other than oxides and halides in our tests, it told rightly whether a magnet has a net moment or is an antiferromagnet in 82 of 96, made strong magnets' net moments 14% too large on average, and gave moments to 13 of 22 that have no magnetic order. Its competing phases and elements may have used any of our builds. Put on one zero, their energies agreed within 0.13 meV per atom in nine of ten, but about one magnetic run in fifty ended in another state."}, "notes": ["The moments are spins alone, and a site's is that within a sphere whose radius is about 0.4 of its atom's shortest bond.", "The polarisation is averaged over about 0.1 eV.", "Moments that are too large can reverse the polarisation's sign, as they do in iron.", "In our tests r²SCAN made most magnetic metals' net moments too large, a few by over half. A weak moment can be several times too large, and even a large one may not be real.", "Without a U, r²SCAN can turn an insulating sulfide or selenide with moments into a metal, as r²SCAN did GaV₄S₈ in our tests, though most such metals had no gap in HSE06 either."], "caution": "Some of these results are doubtful; see the notes after them.", "structure": {"cell": {"a": 8.282, "b": 3.726, "c": 9.237, "beta": 110.82}, "sites": [["K", "2e", 0.2758, 0.25, 0.233], ["Cu", "2e", 0.4332, 0.25, 0.9076], ["Ni", "2e", 0.8319, 0.25, 0.3567], ["Se", "2e", 0.3593, 0.25, 0.63], ["Se", "2e", 0.7429, 0.25, 0.071], ["Se", "2e", 0.9752, 0.25, 0.63]], "relaxed_in": "r²SCAN", "starting_structure": "a calculated one from the Open Quantum Materials Database"}, "values": {"magnetic_order": "ferromagnetic", "kind_of_order_is_decided_in_this_method": false, "net_moment_μB_per_formula_unit": 0.23, "magnetisation_T": 0.02, "site_moments_μB": {"Cu": -0.04, "Ni": 0.3}, "spin_polarisation_at_fermi_level_percent": 68, "list_of_orders": [{"order": "parallel spins", "energy_meV_per_magnetic_atom": 0}, {"order": "spins opposed in none of the Ni–Ni pairs at 3.61 Å, none at 6.38 Å, none at 7.15 Å and all at 7.17 Å", "energy_meV_per_magnetic_atom": 0.8}, {"order": "spins opposed in all of the Ni–Ni pairs at 3.61 Å, all at 6.38 Å, none at 7.15 Å and all at 7.17 Å", "energy_meV_per_magnetic_atom": 3.1}, {"order": "spins opposed in all of the Ni–Ni pairs at 3.61 Å, all at 6.38 Å, none at 7.15 Å and none at 7.17 Å", "energy_meV_per_magnetic_atom": 3.6}]}, "ground_state": {"method": "r²SCAN", "program": "dft", "energy_above_hull_meV_per_atom": 58}, "notes_on_the_results": {"notes": ["By their coarse meshes of k-points, the list's energies can be several meV off.", "The magnetic order is undecided, since the lowest states are too close to rank with confidence. The values are for one of them. DFT often gives a metal weak moments that the real one lacks, so this one's may not be real.", "This is the lowest state found from 11 collinear starts. The list's distances and energies, per Ni, are from rougher runs with fewer k-points, on the structure relaxed from parallel spins. With the full k-points, and relaxed only where that promised a gain, the best other state lies 1.1 meV per Ni higher. The list leaves out further states, from +7.4 up."]}}